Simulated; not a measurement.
{"formula": "Pt6CuGa", "space_group": "Fm-3m", "property": "phonon-limited electrical resistivity", "method": {"name": "Harmonic phonons and their coupling to the electrons by linear response in PBEsol, with spin–orbit coupling, and then the Boltzmann equation, whose result our own script scales to the converged plasma energy", "program": "dft", "known_error": "In our tests on 16 heavy metals it gave 0.6 to 1.3 times the measured resistivities, and typically 0.85 times."}, "notes": ["The mesh of phonons stands for a supercell 13 Å wide. The electrons' smearing of 0.4 eV, with which the phonons were calculated, can hide a weak charge-density wave. For the sums over the Fermi surface, the phonons and their coupling were interpolated onto a much denser mesh.", "In our tests on 19 superconductors, which were without spin–orbit coupling, λ in PBEsol missed the value inferred from experiment by a factor of 1.4 on average.", "It's in PBEsol since we don't run r²SCAN's linear response with spin–orbit coupling."], "caution": "Some of these results are doubtful; see the notes after them.", "values": {"resistivity_300K_microohm_cm": 38, "resistivity_rise_300K_percent_per_K": 0.35, "resistivity_77K_microohm_cm": 7.6, "resistivity_of_8nm_wire_along_best_of_three_axes_300K_microohm_cm": 51, "current_weighted_mean_free_path_300K_nm": 2.9, "drude_lifetime_300K_fs": 7.5, "electronic_thermal_conductivity_by_wiedemann_franz_300K_W_per_m_K": 19, "plasma_energy_eV": 4.1, "root_mean_square_fermi_speed_1e6_m_per_s": 0.29, "states_of_both_spins_at_fermi_level_per_eV_per_atom": 1.14, "electron_phonon_coupling_lambda": 0.62, "transport_electron_phonon_coupling": 0.63, "phonon_energy_below_which_half_of_the_transport_coupling_lies_meV": 12, "phonon_energy_below_which_half_of_the_resistivity_at_77K_lies_meV": 10}, "structure": {"cell": {"a": 7.777}, "sites": [["Pt", "24d", 0, 0.25, 0.25], ["Cu", "4a", 0, 0, 0], ["Ga", "4b", 0.5, 0.5, 0.5]], "relaxed_in": "r²SCAN", "starting_structure": "a calculated one, made by putting other elements into a structure from the Materials Project or the Crystallography Open Database and relaxing it with the learned potential PET-OMat"}, "ground_state": {"method": "r²SCAN", "program": "dft", "energy_above_hull_meV_per_atom": 35, "magnetic_order": "none"}, "notes_on_the_results": {"notes": ["The values aren't for the structure given, but for the one to which it relaxes again in PBEsol without spin–orbit coupling, where its volume is 1.5% smaller.", "The density of states is averaged over much less than 0.1 eV, and a mean over that range differs from it.", "In μΩ cm, the resistivity is 1207 times the transport coupling, λ_tr, over the square of the plasma energy in eV, times 0.98 for how fully 300 K excites the phonons, and times 0.87 for the rest: the current favours the states that scatter least, and the bands change within kT of the Fermi level. The rise with temperature and the value at 77 K are by Ziman's formula, which at 77 K lay 10 to 80% above the full Boltzmann equation in our tests.", "The mean free path is so short that a real crystal's resistivity would begin to saturate, below the value given. The wire is a square one along an edge of the cubic cell, whose walls scatter every electron diffusely. Wires in other directions may differ: in our two tests on cubic metals, they gave up to 7% more in NiAl, and about twice as much in ReO₃.", "The mean free path isn't scaled to the converged plasma energy, and its convergence with the mesh for the Fermi surface wasn't checked. With an eighth of the points on the mesh for the Fermi surface, the resistivity comes out within 1%, and the wire's differs by under 1%. The full mesh's density of states is within 3% of the converged one. The phonons' own mesh wasn't refined. At q = (0.5, 0.5, 0.5) in the reciprocal axes of the cell that is given, where a distortion would double the primitive cell, the phonons are merely interpolated, so an instability there could be missed.", "The Fermi level lies on a narrow peak, where the density of states is 31% above its mean over about 0.2 eV either way. The smeared phonons don't feel that peak, and scattering would wash it out, so λ may be too high. Spin fluctuations are left out, and if they are strong here they would add to the resistivity."]}, "run_times": {"this_property": ["PBEsol single point, 2 runs (8 atoms): 5 s (5×5×5 k-mesh) and 9 s (9×9×9 k-mesh) on 4 vCPUs (Intel Xeon).", "PBEsol relaxation (8 atoms, 7×7×7 k-mesh, 4 steps): 7 s on 4 vCPUs (Intel Xeon).", "PBEsol+SOC DFPT electron–phonon coupling with its ground state, Boltzmann resistivity and Eliashberg equations (8 atoms, 128 k-points, 16-point q-mesh, 3,456-point fine k- and q-mesh): 44 min on 60 vCPUs (AMD EPYC).", "Together these used 44 vCPU-hours."]}}